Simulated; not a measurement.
{"material": "amorphous SiO₂/largely crystalline HfO₂ with an oxide layer of 75% Nb and 25% Ta", "family": "dipole layers between amorphous silica and largely crystalline hafnia", "design": {"dopant": "Ta", "codopant": "Nb", "share": 75}, "added_cations_1e14_per_cm2": {"Nb": 5.44, "Ta": 1.81}, "method": "Learned potentials made this structure. NEP89 quenched the two films, and PET-MAD relaxed them, and then, with every mass set to 25 u, melted the middle of the stack at 5000 K, held it at 3200 K for 4.5 ps, cooled it to 1400 K in 9 ps and then to 100 K, and relaxed it. r²SCAN at 500 eV (PAW, Γ point, dipole correction) then relaxed it for up to 12 steps, towards 0.12 eV/Å. Atoms tagged 0 stayed where the potentials put them, and those tagged 2 moved as one body. The undoped stacks' and crystalline oxides' values were calculated beforehand in the DFT code, with the same PAW files. A threshold shift is the vacuum step of a blank, which is the same stack with a layer of HfO₂, less this stack's.", "check_against_measurements": "This method missed its check: for six elements, differences between mean shifts were 0.32 V off, where 0.25 was allowed and predicting no change gives 0.44. That supports a large change's direction, and not its size. The other quantities are unchecked. No measured shift was compared for Nb.", "limits": "There is no silicon channel, gate metal or fixed charge, and the layer was put at the interface by hand. The potentials have no explicit long-range electrostatics. PET-MAD's energies favour large dipoles more than r²SCAN's do, so it probably exaggerates differences between layers. The slab's free faces can set its gap. The melt's height is fixed by an assumed volume for each oxide, which the added thickness mostly repeats.", "note": "This is one small glass. Its step scatters from glass to glass by 0.6 to 1.2 V, depending on the layer, so only the mean of many is a prediction. A state's shares are as the DFT code divides it among the atoms, and another division would give other shares.", "zero_of_the_shifts": "The blank only adds HfO₂ to HfO₂, which should shift nothing, yet its vacuum step lies 0.26 ± 0.05 V from that of the stack with no layer, for an unknown cause. So the zero of these shifts is unsure by about that much, and those from the blank were mostly more negative than the measured ones.", "threshold_shift_of_all_cells_V": {"mean": -0.292, "standard_error": 0.065, "cells": 128, "mean_from_the_stack_with_no_layer": -0.027}, "r2SCAN": {"vacuum_step_hafnia_less_silica_eV": -0.565, "slab_gap_eV": 2.723, "highest_filled_state_shares": {"O": 0.95, "Si": 0.0, "Hf": 0.05, "Nb": 0.0, "Ta": 0.0}, "lowest_empty_state_shares": {"O": 0.31, "Si": 0.01, "Hf": 0.01, "Nb": 0.67, "Ta": 0.0}, "threshold_shift_V": -1.13, "largest_force_left_eV_per_angstrom": 0.078, "dopants": {"Nb": {"effective_coordination_number": 4.45, "oxygen_bond_angstrom": 1.903, "share_of_its_oxygens_on_Si": 0.19, "share_of_its_oxygens_on_Hf": 0.65}, "Ta": {"effective_coordination_number": 4.81, "oxygen_bond_angstrom": 1.927, "share_of_its_oxygens_on_Si": 0.18, "share_of_its_oxygens_on_Hf": 0.55}}, "Si_O_Si_bridges": 43, "oxygens_on_one_Si": 10, "O_O_bonds": 0}, "structure_from_the_learned_potentials": {"cell_angstrom": [10.5, 10.5, 30.0], "elements": "O O O O O Si Si O O O O O O O Si O O Si O O O Si Si Si Si O O Si O O O Si O Si O O O O O O O Si O O O Si O Si O O Si Si O O Si O Si O O Si Si O O O Si O Si O O Si O Si O O O O Hf Hf O Hf Hf O O O O O O O O Hf O O Hf Hf O Hf O Hf Hf O O O Hf O Hf Hf O Hf O Hf O O O O Hf O Hf Hf O Hf O Hf O Hf O O O O O O O O O O O O O O O Hf Hf Hf O O O O O O O Nb Ta O O Nb Nb O O O O Nb O Ta O O O O Nb O O O O Nb", "tags": "0001000011000001111000010111010011111001001001101011111011010011100111102112122122111112222121222111112112221121221212221112111222121122212121121111111111111111111111111111", "positions_angstrom": [[8.595, 2.858, 5.295], [7.49, 2.323, 7.605], [4.572, 2.184, 7.889], [0.146, 7.6, 11.882], [8.938, 7.068, 8.546], [7.246, 3.088, 6.196], [4.482, 1.883, 6.3], [7.182, 4.684, 6.478], [2.79, 9.644, 20.232], [1.3, 5.637, 10.07], [0.291, 10.341, 7.959], [3.583, 8.041, 5.843], [9.866, 8.601, 6.253], [5.073, 6.066, 6.407], [10.054, 2.414, 5.897], [7.118, 2.733, 17.498], [7.989, 5.752, 13.698], [4.118, 2.846, 9.34], [3.754, 4.456, 9.454], [5.875, 2.416, 5.616], [7.478, 7.368, 6.445], [3.532, 6.531, 6.447], [8.811, 2.454, 8.527], [1.383, 7.006, 11.007], [6.568, 6.095, 6.982], [8.712, 3.733, 9.498], [4.334, 8.132, 10.145], [1.698, 2.11, 13.816], [2.935, 6.519, 7.968], [8.092, 2.618, 13.966], [10.207, 0.818, 5.559], [3.209, 9.513, 6.43], [2.75, 3.273, 14.09], [9.623, 8.88, 11.907], [9.792, 10.16, 12.945], [8.031, 6.16, 20.439], [9.013, 1.154, 9.445], [2.65, 5.409, 5.633], [6.499, 6.269, 8.602], [5.363, 2.208, 10.247], [4.184, 0.282, 6.055], [2.167, 3.931, 6.174], [9.324, 7.242, 16.014], [8.343, 9.506, 8.072], [10.048, 2.59, 7.507], [7.684, 6.828, 9.529], [5.736, 10.027, 11.062], [9.527, 10.202, 8.969], [8.175, 5.937, 10.755], [0.786, 3.398, 5.471], [6.778, 2.903, 12.986], [2.716, 1.141, 11.243], [9.707, 9.42, 10.382], [2.671, 10.193, 10.555], [7.262, 7.166, 13.171], [2.064, 4.099, 7.809], [3.033, 8.951, 9.595], [0.117, 2.432, 14.093], [1.741, 9.798, 5.835], [8.498, 4.359, 10.966], [8.673, 8.107, 7.277], [3.147, 9.31, 8.033], [9.746, 4.187, 11.942], [1.735, 8.04, 9.839], [5.724, 8.424, 10.929], [3.262, 2.797, 5.77], [2.335, 5.307, 8.879], [7.06, 8.194, 10.066], [6.664, 1.379, 12.432], [5.466, 1.062, 11.408], [8.295, 8.216, 12.523], [0.245, 10.005, 6.369], [3.965, 2.766, 24.638], [2.726, 3.313, 19.57], [5.111, 2.865, 21.029], [1.523, 2.765, 24.699], [9.518, 1.151, 20.394], [2.673, 4.515, 24.273], [9.173, 8.014, 22.685], [9.617, 4.21, 13.917], [0.084, 6.264, 23.175], [9.214, 9.77, 24.635], [2.858, 6.208, 19.983], [1.58, 7.861, 15.059], [8.94, 4.296, 15.904], [5.3, 9.574, 21.086], [4.584, 9.487, 15.811], [9.213, 2.769, 24.637], [6.772, 2.767, 24.692], [2.672, 1.015, 24.272], [6.452, 1.017, 22.874], [6.656, 7.435, 17.131], [7.919, 4.516, 24.266], [4.001, 4.63, 20.538], [1.523, 9.763, 24.698], [0.086, 2.766, 23.169], [9.175, 1.023, 22.681], [0.543, 0.917, 17.47], [2.972, 1.026, 19.829], [2.735, 0.937, 17.695], [0.956, 0.993, 19.479], [0.013, 6.294, 21.09], [2.672, 8.014, 24.275], [7.57, 8.49, 19.676], [1.741, 4.266, 17.95], [5.334, 6.267, 23.165], [6.448, 4.517, 22.875], [7.919, 8.016, 24.267], [7.836, 5.314, 17.909], [6.238, 2.596, 19.36], [3.925, 1.017, 22.687], [5.467, 3.453, 13.655], [6.772, 6.267, 24.69], [3.965, 9.769, 24.644], [7.604, 5.985, 15.95], [3.924, 8.021, 22.688], [3.762, 7.922, 20.533], [7.922, 1.017, 24.264], [1.201, 1.016, 22.883], [0.088, 9.764, 23.168], [10.162, 7.717, 18.685], [9.414, 4.636, 20.61], [8.051, 3.328, 19.838], [5.335, 2.766, 23.166], [5.492, 4.602, 19.116], [7.408, 0.784, 20.065], [10.352, 2.82, 21.11], [1.199, 4.517, 22.887], [1.525, 6.264, 24.705], [3.968, 6.267, 24.641], [10.02, 9.765, 20.967], [6.773, 9.768, 24.693], [1.434, 6.099, 17.182], [4.94, 0.936, 19.072], [9.17, 4.523, 22.682], [3.921, 4.521, 22.685], [9.214, 6.266, 24.646], [0.913, 9.477, 17.063], [1.2, 8.011, 22.886], [9.362, 7.881, 20.488], [5.334, 9.768, 23.169], [6.515, 6.45, 19.153], [0.711, 2.879, 16.965], [6.45, 8.018, 22.876], [9.708, 0.639, 15.803], [7.189, 3.798, 11.718], [4.681, 1.938, 15.734], [7.42, 10.211, 14.802], [5.086, 8.105, 19.024], [6.41, 9.047, 16.07], [0.373, 7.654, 16.952], [2.782, 2.162, 9.996], [5.926, 4.862, 15.835], [6.249, 9.852, 19.526], [2.119, 6.478, 14.059], [0.701, 5.323, 14.212], [6.766, 7.601, 14.667], [1.567, 1.492, 12.303], [6.736, 10.076, 17.522], [8.787, 3.501, 17.683], [5.246, 6.349, 21.012], [4.368, 4.04, 15.208], [2.47, 6.771, 12.186], [3.366, 4.001, 16.808], [5.916, 7.422, 12.229], [10.263, 4.414, 18.795], [8.887, 0.744, 14.256], [3.715, 5.793, 14.675], [4.047, 1.151, 12.18], [2.142, 0.858, 14.864], [9.335, 1.608, 18.347], [3.572, 0.606, 16.047]]}, "structure_after_r2SCAN": {"cell_angstrom": [10.5, 10.5, 30.0], "elements": "O O O O O Si Si O O O O O O O Si O O Si O O O Si Si Si Si O O Si O O O Si O Si O O O O O O O Si O O O Si O Si O O Si Si O O Si O Si O O Si Si O O O Si O Si O O Si O Si O O O O Hf Hf O Hf Hf O O O O O O O O Hf O O Hf Hf O Hf O Hf Hf O O O Hf O Hf Hf O Hf O Hf O O O O Hf O Hf Hf O Hf O Hf O Hf O O O O O O O O O O O O O O O Hf Hf Hf O O O O O O O Nb Ta O O Nb Nb O O O O Nb O Ta O O O O Nb O O O O Nb", "tags": "0001000011000001111000010111010011111001001001101011111011010011100111102112122122111112222121222111112112221121221212221112111222121122212121121111111111111111111111111111", "positions_angstrom": [[8.595, 2.858, 5.295], [7.49, 2.323, 7.605], [4.572, 2.184, 7.889], [0.147, 7.659, 11.892], [8.938, 7.068, 8.546], [7.246, 3.088, 6.196], [4.482, 1.883, 6.3], [7.182, 4.684, 6.478], [2.877, 10.139, 20.194], [1.294, 5.67, 10.056], [0.291, 10.341, 7.959], [3.583, 8.041, 5.843], [9.866, 8.601, 6.253], [5.073, 6.066, 6.407], [10.054, 2.414, 5.897], [7.156, 3.131, 17.49], [8.012, 5.972, 13.677], [4.128, 2.877, 9.328], [3.754, 4.482, 9.453], [5.875, 2.416, 5.616], [7.478, 7.368, 6.445], [3.532, 6.531, 6.447], [8.811, 2.454, 8.527], [1.364, 7.051, 10.981], [6.568, 6.095, 6.982], [8.745, 3.756, 9.477], [4.31, 8.243, 10.168], [1.746, 2.369, 13.777], [2.935, 6.519, 7.968], [8.135, 2.768, 13.945], [10.207, 0.818, 5.559], [3.209, 9.513, 6.43], [2.789, 3.546, 14.011], [9.672, 8.984, 11.925], [9.896, 10.265, 12.945], [8.126, 6.63, 20.373], [9.003, 1.155, 9.441], [2.65, 5.409, 5.633], [6.499, 6.269, 8.602], [5.371, 2.286, 10.255], [4.184, 0.282, 6.055], [2.167, 3.931, 6.174], [9.368, 7.605, 15.988], [8.343, 9.506, 8.072], [10.048, 2.59, 7.507], [7.666, 6.866, 9.521], [5.797, 10.131, 11.013], [9.527, 10.202, 8.969], [8.157, 5.989, 10.746], [0.786, 3.398, 5.471], [6.803, 3.017, 12.986], [2.705, 1.2, 11.237], [9.743, 9.458, 10.381], [2.58, 10.24, 10.57], [7.265, 7.364, 13.159], [2.064, 4.099, 7.809], [2.991, 9.012, 9.605], [0.159, 2.666, 14.054], [1.741, 9.798, 5.835], [8.538, 4.424, 10.929], [8.673, 8.107, 7.277], [3.147, 9.31, 8.033], [9.787, 4.335, 11.913], [1.701, 8.078, 9.802], [5.725, 8.528, 10.901], [3.262, 2.797, 5.77], [2.335, 5.307, 8.879], [7.031, 8.242, 10.01], [6.616, 1.482, 12.491], [5.475, 1.142, 11.414], [8.289, 8.396, 12.474], [0.245, 10.005, 6.369], [4.052, 3.281, 24.591], [2.793, 3.804, 19.518], [5.159, 3.358, 20.994], [1.611, 3.28, 24.651], [9.593, 1.644, 20.367], [2.76, 5.03, 24.226], [9.26, 8.529, 22.637], [9.621, 4.429, 13.887], [0.172, 6.779, 23.127], [9.301, 10.285, 24.587], [2.932, 6.72, 20.004], [1.553, 8.15, 14.917], [8.963, 4.594, 15.866], [5.395, 10.068, 21.037], [4.637, 9.777, 15.736], [9.3, 3.284, 24.59], [6.859, 3.282, 24.644], [2.759, 1.529, 24.225], [6.54, 1.532, 22.826], [6.719, 7.789, 17.106], [8.006, 5.031, 24.218], [4.066, 5.133, 20.501], [1.61, 10.278, 24.65], [0.173, 3.281, 23.121], [9.263, 1.538, 22.633], [0.641, 1.284, 17.444], [3.056, 1.515, 19.8], [2.823, 1.311, 17.681], [1.038, 1.473, 19.443], [0.092, 6.786, 21.032], [2.759, 8.528, 24.227], [7.654, 8.965, 19.613], [1.795, 4.634, 17.875], [5.421, 6.782, 23.117], [6.536, 5.032, 22.827], [8.007, 8.531, 24.219], [7.896, 5.69, 17.88], [6.309, 3.066, 19.353], [4.012, 1.532, 22.639], [5.536, 3.68, 13.633], [6.86, 6.782, 24.643], [4.053, 10.284, 24.597], [7.658, 6.304, 15.931], [4.011, 8.536, 22.64], [3.851, 8.422, 20.499], [8.009, 1.532, 24.217], [1.288, 1.531, 22.835], [0.175, 10.279, 23.12], [10.232, 8.165, 18.614], [9.52, 5.123, 20.553], [8.154, 3.754, 19.815], [5.422, 3.281, 23.118], [5.554, 5.075, 19.084], [7.484, 1.245, 20.005], [10.449, 3.318, 21.063], [1.286, 5.032, 22.84], [1.612, 6.779, 24.658], [4.055, 6.782, 24.594], [10.093, 10.259, 20.908], [6.86, 10.282, 24.645], [1.507, 6.486, 17.115], [5.024, 1.419, 19.039], [9.257, 5.037, 22.634], [4.008, 5.036, 22.637], [9.301, 6.781, 24.598], [1.075, 9.837, 16.986], [1.288, 8.526, 22.838], [9.442, 8.373, 20.429], [5.421, 10.282, 23.121], [6.591, 6.905, 19.124], [0.796, 3.22, 16.898], [6.537, 8.533, 22.828], [9.79, 0.903, 15.802], [7.25, 3.824, 11.675], [4.688, 2.229, 15.68], [7.553, 10.437, 14.754], [5.158, 8.586, 18.972], [6.46, 9.36, 16.027], [0.445, 8.036, 16.881], [2.798, 2.177, 9.96], [5.963, 5.187, 15.767], [6.316, 10.317, 19.457], [2.098, 6.704, 14.014], [0.692, 5.538, 14.215], [6.791, 7.866, 14.637], [1.603, 1.678, 12.292], [6.75, 10.462, 17.429], [8.847, 3.856, 17.666], [5.344, 6.844, 20.962], [4.417, 4.334, 15.154], [2.483, 6.859, 12.129], [3.423, 4.318, 16.75], [5.921, 7.558, 12.216], [10.335, 4.818, 18.717], [9.025, 0.944, 14.228], [3.718, 6.069, 14.627], [4.044, 1.167, 12.158], [2.18, 1.148, 14.856], [9.409, 2.001, 18.293], [3.613, 0.883, 16.029]]}, "run_times": ["melt and quench of 2 cells with the learned potential PET-MAD, 64 runs (172 atoms): 2,526 to 6,703 s each on 4 vCPUs (AMD EPYC, Intel Xeon).", "r²SCAN relaxation, 128 runs (172 atoms): 105 to 1,336 s each on 16 vCPUs (AMD EPYC, Intel Xeon).", "HSE06 single point, 4 runs (172 atoms): 536 to 884 s each on 16 vCPUs (AMD EPYC)."]}